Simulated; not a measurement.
{"formula": "As2Se2S", "space_group": "C2/m", "property": "effective masses", "method": {"name": "r²SCAN+rVV10 without spin–orbit coupling or phonons, as the bare bands' conductivity masses, averaged over each edge's carriers at 300 K", "program": "The DFT code and BoltzTraP2 26.3.1", "known_error": "In our tests against HSE06 with spin–orbit coupling, r²SCAN's mean masses were 8% off for the electrons of 12 semiconductors and 13% off for the holes of nine, which were mostly too light."}, "notes": ["A carrier's mass is the harmonic mean over directions.", "The distance to the next band is the least at one k-point, among the states within 0.1 eV of the edge."], "caution": "The crystal's structure or ground state is in some doubt; see the notes after the results.", "values": {"electron_mass_mₑ": 0.22, "electron_masses_by_direction_mₑ": {"along b": 0.12, "at 26° from c": 0.24, "at 26° from the normal to the bc plane": 1.1}, "electron_density_of_states_mass_mₑ": 0.29, "effective_density_of_conduction_states_at_300_K_per_cm3": 4e+18, "conduction_bottom_at": "Γ", "distance_to_the_next_conduction_band_eV": 0.53, "hole_mass_mₑ": 0.76, "hole_masses_by_direction_mₑ": {"at 25° from a": 0.5, "along b": 0.77, "at 25° from the normal to the ab plane": 1.5}, "hole_density_of_states_mass_mₑ": 1.3, "effective_density_of_valence_states_at_300_K_per_cm3": 3.9e+19, "valence_top_at": "Γ", "distance_to_the_next_valence_band_eV": 0.25}, "structure": {"cell": {"a": 20.328, "b": 3.684, "c": 6.697, "beta": 108.7}, "sites": [["As", "4i", 0.1452, 0, 0.3189], ["As", "4i", 0.3272, 0, 0.1258], ["Se", "4i", 0.0879, 0, 0.9375], ["Se", "4i", 0.4243, 0, 0.597], ["S", "4i", 0.2545, 0, 0.7811]], "relaxed_in": "r²SCAN+rVV10", "starting_structure": "a calculated one from the Alexandria database"}, "ground_state": {"method": "r²SCAN+rVV10", "program": "dft", "energy_above_hull_meV_per_atom": 39, "magnetic_order": "none"}, "notes_on_the_results": {"notes": ["The remaining notes are on the crystal's structure and ground state.", "The crystal's relaxation moved far from the starting structure.", "Another structure of this formula, one from our own calculations in space group P1, whose strongest bonds, judged by their lengths, form layers, lies 38 meV per atom below the crystal.", "At its size, the gap in r²SCAN+rVV10 is typically 20 to 40% too narrow, by our tests, and can be under half the real one."]}, "run_times": {"this_property": ["r²SCAN+rVV10 single point with band energies, 6 runs (10 atoms, 135 k-points): from 8 s (bands at 64 k-points) to 14 s (bands at 320 k-points) on 16 vCPUs, summing to 69 s.", "r²SCAN+rVV10 single point with band energies (10 atoms, 135 k-points, bands at 1 k-point): 11 s on 4 vCPUs (AMD EPYC).", "BoltzTraP2, band interpolation and Boltzmann transport (10 atoms, 5 bands, 657 irreducible k-points): 22 s on 4 vCPUs (AMD EPYC).", "Together these used 21 vCPU-minutes."]}}